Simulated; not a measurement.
{"formula": "Bi2Ge2Te5", "space_group": "P-3m1", "property": "orbital make-up of the electronic states", "method": {"name": "r²SCAN+rVV10, with Löwdin's projections of the states", "program": "our DFT code", "known_error": "In our tests on 61 crystals, our DFT code and VASP agreed within 0.05 eV on a centre and 1 point on a share nine times in ten, but another choice of orbitals often changes a share by 10 to 60% of itself, and typically moves a centre by 0.1 eV, or by 0.3 for an early metal's d and 0.7 for a metal's p."}, "notes": ["Our DFT code projects the states on free atoms' orbitals, made orthogonal by Löwdin's method, and our own script averages over energy, so counts and shares are approximate.", "A shell's centre is the mean energy of the middle 80% of its filled states, over all its element's atoms, and its marks are the means around their 10% and 90% points. Its count includes its share of the bonds, so a formally empty shell has one too.", "Energies are from the Fermi level, and states are counted down to −17 eV. A shell may have gaps between its marks, so its centre is a mean and needn't be a level. Weight in a distant band can pull a mark far out, and the centre too.", "Densities of states are of both spins, and are converged to about 5%, except beside narrow peaks and in dips. Those at the Fermi level are averaged over about 0.1 eV, so beside a steep edge they take in its tail.", "The rest of the states lies in shells that aren't named, such as most elements' outer s, or in no orbital, as between the atoms.", "These states are calculated without spin–orbit coupling, which would split Bi 6p and Te 5p."], "caution": "The crystal's structure or ground state is in some doubt; see the notes after the results.", "values": {"filled_shells": {"Bi 6s": {"electrons_per_atom": 2.0, "centre_eV": -11.8, "lower_mark_eV": -14.0, "upper_mark_eV": -5.6}, "Bi 6p": {"electrons_per_atom": 2.7, "centre_eV": null, "lower_mark_eV": null, "upper_mark_eV": -2.2}, "Ge 4s": {"electrons_per_atom": 1.8, "centre_eV": -7.93, "lower_mark_eV": -11.8, "upper_mark_eV": -1.8}, "Ge 4p": {"electrons_per_atom": 2.3, "centre_eV": null, "lower_mark_eV": null, "upper_mark_eV": -1.6}, "Te 5s": {"electrons_per_atom": 1.8, "centre_eV": -11.77, "lower_mark_eV": -13.4, "upper_mark_eV": -7.6}, "Te 5p": {"electrons_per_atom": 4.2, "centre_eV": -3.33, "lower_mark_eV": -6.6, "upper_mark_eV": -1.5}}, "states_at_the_fermi_level_per_eV_per_atom": 0.06, "mean_states_per_eV_per_atom_in_ranges_from_the_fermi_level": {"−1.5 to 0 eV": 0.22, "−0.3 to 0 eV": 0.042, "0 to 0.3 eV": 0.24, "0 to 1.5 eV": 0.54}, "shares_at_the_fermi_level_percent": {"Bi 6p": 41, "Te 5p": 30, "Ge 4p": 12, "Te 5s": 9, "Ge 4s": 4, "the rest": 4}, "states_at_the_fermi_level_per_eV_per_atom_of_its_element": {"Bi 6s": 0.0, "Bi 6p": 0.11, "Ge 4s": 0.011, "Ge 4p": 0.033, "Te 5s": 0.01, "Te 5p": 0.032}}, "structure": {"cell": {"a": 4.267, "c": 17.885}, "sites": [["Bi", "2d", "1/3", "2/3", 0.1177], ["Ge", "2c", 0, 0, 0.3391], ["Te", "1a", 0, 0, 0], ["Te", "2d", "1/3", "2/3", 0.4161], ["Te", "2d", "1/3", "2/3", 0.7822]], "relaxed_in": "r²SCAN+rVV10", "starting_structure": "a calculated one from the Alexandria database"}, "ground_state": {"method": "r²SCAN+rVV10", "program": "our DFT code", "energy_above_hull_meV_per_atom": 54, "magnetic_order": "none"}, "notes_on_the_results": {"notes": ["Part of Bi 6p lies far down, among the s bands, which pull its lower mark down to −10.0 eV, and can pull its centre too, which comes out at −4.54 eV, so neither is given as a value.", "Part of Ge 4p lies far down, among the s bands, which pull its lower mark down to −10.5 eV, and can pull its centre too, which comes out at −4.01 eV, so neither is given as a value.", "Within 1.5 eV of the Fermi level the density of states, per eV and atom and averaged over about 0.1 eV, is highest (1.18) at +0.55 eV. It stays above half of that from +0.33 to +0.93 eV. Within 1.5 eV of the Fermi level it is lowest (0.033) at −0.05 eV.", "The remaining notes are on the crystal's structure and ground state.", "Another structure of this formula, one from the Materials Project in space group P-3m1 too but with its atoms arranged differently, lies 18 meV per atom below the crystal.", "The ground state's bands, in r²SCAN+rVV10, touch or overlap only slightly, and that functional can close a real gap."]}, "run_times": {"this_property": ["Our DFT code, r²SCAN+rVV10 single point with density of states (9 atoms, 300 k-points, 1,296-point k-mesh for the density of states): 26 s on 16 vCPUs (AMD EPYC)."]}}